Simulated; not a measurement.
{"formula": "Rb4Ce3MnS8", "space_group": "R-3m", "property": "magnetic ground state among collinear orders", "method": {"name": "r²SCAN+rVV10", "program": "dft", "known_error": "On compounds of Ce, Yb and the actinides in our tests, it told rightly whether a magnet has a net moment or is an antiferromagnet in 29 of 41, and gave moments to 30 of 43 that have no magnetic order. Its competing phases and elements may have used any of our builds. Put on one zero, their energies agreed within 0.13 meV per atom in nine of ten, but about one magnetic run in fifty ended in another state."}, "notes": ["The moments are spins alone, and a site's is that within a sphere whose radius is about 0.4 of its atom's shortest bond.", "The polarisation is averaged over about 0.1 eV.", "Moments that are too large can reverse the polarisation's sign, as they do in iron.", "r²SCAN leaves the 4f electron of trivalent Ce at the Fermi level, which can make an insulator a metal. A partly filled 4f shell has several states in r²SCAN, and a calculation can end in one that is up to 0.1 eV per atom above the lowest.", "In our tests, without rVV10, r²SCAN made most magnetic metals' net moments too large, a few by over half. A weak moment can be several times too large, and even a large one may not be real.", "Without a U, r²SCAN+rVV10 can turn an insulating sulfide or selenide with moments into a metal, as r²SCAN did GaV₄S₈ in our tests, though most such metals had no gap in HSE06 either.", "The moment on Ce is the spin alone, without the orbital moment, which opposes the spin and is usually larger."], "caution": "Some of these results are doubtful; see the notes after them.", "structure": {"cell": {"a": 8.226, "c": 22.769}, "sites": [["Rb", "3a", 0, 0, 0], ["Rb", "9e", 0.5, 0, 0], ["Ce", "9d", 0.5, 0, 0.5], ["Mn", "3b", 0, 0, 0.5], ["S", "6c", 0, 0, 0.2335], ["S", "18h", 0.1628, 0.8372, 0.564]], "relaxed_in": "r²SCAN+rVV10", "starting_structure": "a calculated one from the Alexandria database"}, "values": {"magnetic_order": "ferrimagnetic", "kind_of_order_is_decided_in_this_method": false, "net_moment_μB_per_formula_unit": 5.66, "magnetisation_T": 0.15, "site_moments_μB": {"Ce": [0.72, -0.7], "Mn": 4.51}, "spin_polarisation_at_fermi_level_percent": 33, "list_of_orders_from_another_structure_or_filling": [{"order": "the ground state's order (spins opposed in 2/3 of the Ce–Ce pairs at 4.10 Å, 2/3 at 7.11 Å, 2/3 at 7.97 Å and 1/3 of the Ce–Mn pairs at 4.10 Å)", "energy_meV_per_magnetic_atom": -43}, {"order": "spins opposed in 2/3 of the Ce–Ce pairs at 4.10 Å, 1/3 at 7.11 Å, 1/3 at 7.97 Å and 2/3 of the Ce–Mn pairs at 4.10 Å", "energy_meV_per_magnetic_atom": -43}, {"order": "spins opposed in 2/3 of the Ce–Ce pairs at 4.10 Å, 2/3 at 7.11 Å, 2/3 at 7.97 Å and 2/3 of the Ce–Mn pairs at 4.10 Å", "energy_meV_per_magnetic_atom": -42}, {"order": "parallel spins", "energy_meV_per_magnetic_atom": 0}, {"order": "Ce opposed to Mn (spins opposed in none of the Ce–Ce pairs at 4.10 Å, none at 7.11 Å, none at 7.97 Å and all of the Ce–Mn pairs at 4.10 Å)", "energy_meV_per_magnetic_atom": 19.4}]}, "ground_state": {"method": "r²SCAN+rVV10", "program": "dft", "energy_above_hull_meV_per_atom": 34}, "notes_on_the_results": {"notes": ["By their coarse meshes of k-points, the list's energies can be several meV off.", "The magnetic order is undecided, since the lowest states are too close to rank with confidence. One of them has opposed spins and no net moment, and the values are for another. Ce spins are opposed in 2/3 of the Ce–Ce pairs at 4.11 Å.", "This is the lowest state found from 11 collinear starts. The list's distances and energies, per Ce or Mn atom, are from rougher runs with fewer k-points, on the structure to which parallel spins first relaxed. With the two compared states relaxed and with the full k-points, this state lies 17.0 meV per Ce or Mn atom below parallel spins. The list leaves out further states, from 0.0 up.", "Parallel spins gain 26 meV per Ce or Mn atom on leaving the crystal's symmetry, under which the electrons share a degenerate level's orbitals equally. That comes from filling some of those orbitals rather than others, together with the distortion, and mostly from the filling if the atoms hardly move. The comparison of the orders allows for it.", "The list is from before parallel spins gained 26 meV per Ce or Mn atom, so its differences hold much of that gain, and aren't couplings of the spins.", "The ground state's Fermi level lies less than 0.1 eV above a gap of about 0.5 eV, with 2 electrons between them for every 16 atoms, and less than 0.1 eV below a gap of about 0.8 eV, with 1 hole between them for every 16 atoms. It isn't a half-metal: the minority spin has a gap of 0.82 eV, but the bands that touch have opposite spins."]}}